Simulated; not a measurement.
{"formula": "BaNi(SeO4)2", "space_group": "R-3", "property": "lattice thermal conductivity", "of": {"temperature_K": 600}, "method": {"name": "the phonons' Boltzmann equation with three-phonon, four-phonon and isotope scattering but none by spins, and wave-like tunnelling between branches, on forces from r²SCAN+U", "program": "The DFT code, phono3py 4.13 and FourPhonon 1.3, with our own scripts for the force constants", "known_error": "In our test of r²SCAN near 300 K on 7 crystals with such strongly damped phonons, it was typically a factor of 1.4 from the measured value, and mostly too low. None of those was a metal or a magnet, or held hydrogen."}, "notes": ["The crystal is taken as perfectly ordered, and any mixing of its elements on one kind of site, as in a solid solution, would usually lower the conductivity, and greatly if their masses differ widely.", "The conductivity is a mean over directions, for the perfect lattice as it is at 0 K, whether or not that survives to this temperature.", "The force constants were fitted to the forces in 118 randomly displaced supercells, with Born charges found by perturbation theory with PBEsol+U, on the crystal as relaxed in that, with a U of 6.2 eV on Ni.", "The forces are those of the ferromagnetic state that was calculated, at 0 K. Heat that the spins carry is left out, and so is their scattering of phonons. That scattering would lower the lattice's part, above all where the spins are disordered. In our test at 300 K, MnF₂, MnO and MnTe, and NiO and Fe₂O₃ with a U, came out at 0.7 to 1.4 times their measured conductivities, but Cr₂O₃ at 3.4 times.", "The strongest bonds set the cubic forces' share, which says little of a loosely held atom.", "The carriers' medians are weighted by the heat that each mode carries, and that of the free path needn't be the product of the other two. These medians follow whichever modes still carry the heat, so more scattering can raise them.", "Branches are counted from the lowest at each wavevector.", "The phonons' mesh has 729 wavevectors, and a listed mode's share of the heat is that of all its equivalent wavevectors together. The modes nearest Γ also stand for the longer waves that the mesh misses, so their shares, and those of the lowest frequencies, depend on the mesh. The four-phonon rates are sampled at random, so the lifetime and share of a mode that is scattered mostly that way can be far off.", "Tunnelling between branches is in the conductivity, and is left out of the shares of the heat and of the medians.", "An element's sites are numbered in the order in which the structure lists them.", "The heat capacity and the diffusivity too are the vibrations' alone.", "Wavevectors q are in the reciprocal axes of the conventional cell.", "The remaining notes are on the crystal's structure and ground state.", "In our tests on oxides of divalent Mn or Ni, the gap in r²SCAN with a U was mostly too narrow, by up to 1.8 eV.", "r²SCAN+U can choose the wrong magnetic order, or give one to a crystal that really has none."], "caution": "Some of these results are doubtful; see the notes after them.", "structure": {"cell": {"a": 5.002, "c": 22.605}, "sites": [["Ba", "3a", 0, 0, 0], ["Ni", "3b", 0, 0, 0.5], ["Se", "6c", 0, 0, 0.2403], ["O", "6c", 0, 0, 0.3135], ["O", "18f", 0.0096, 0.3551, 0.8875]], "relaxed_in": "r²SCAN+U (U = 2.4 eV on Ni)", "starting_structure": "a calculated one from the Alexandria database"}, "values": {"conductivity_W_per_m_K": 1.5, "conductivity_by_axis_W_per_m_K": {"a": 1.7, "b": 1.7, "c": 1.1}, "isotopically_pure_conductivity_W_per_m_K": 1.5, "conductivity_in_100_nm_grains_W_per_m_K": 1.3, "conductivity_by_axis_within_one_100_nm_grain_W_per_m_K": {"a": 1.5, "b": 1.5, "c": 0.98}, "frequency_below_which_heat_is_carried_in_100_nm_grains_cm-1": {"50%": 61, "90%": 188}, "percent_of_heat_by_the_lowest_three_branches_in_100_nm_grains": 60, "lattice_thermal_diffusivity_mm2_per_s": 0.53, "isochoric_heat_capacity_MJ_per_m3_K": 2.77, "heat_carriers": {"median_free_path_nm": 6.0, "median_speed_km_per_s": 2.1, "median_lifetime_ps": 2.2, "percent_of_heat_capacity_that_carries_half_the_heat": 1.1}, "frequency_below_which_heat_is_carried_cm-1": {"50%": 53, "90%": 179}, "percent_of_heat_by_frequency_cm-1": {"0 to 25": 17, "25 to 50": 29, "50 to 75": 16, "75 to 100": 11, "100 to 125": 7, "125 to 150": 5, "150 to 175": 3, "175 to 200": 3, "200 to 225": 2, "225 to 250": 1, "over 250": 5}, "percent_of_heat_by_branch": {"1": 21, "2": 22, "3": 22, "4": 6, "5": 5, "6": 5, "7 to 36": 19}, "modes_that_carry_the_most_heat": [{"branch": 3, "at": "q = (1/9, 0, 0)", "equivalent_wavevectors": 6, "frequency_cm-1": 42, "speed_km_per_s": 4.8, "lifetime_ps": 4.5, "percent_of_heat": 4.2}, {"branch": 2, "at": "q = (1/9, 0, 0)", "equivalent_wavevectors": 6, "frequency_cm-1": 25, "speed_km_per_s": 3.1, "lifetime_ps": 9.9, "percent_of_heat": 3.7}, {"branch": 2, "at": "q = (1/9, 0, 1/3)", "equivalent_wavevectors": 6, "frequency_cm-1": 24, "speed_km_per_s": 2.4, "lifetime_ps": 18, "percent_of_heat": 3.5}, {"branch": 1, "at": "q = (1/9, 0, 0)", "equivalent_wavevectors": 6, "frequency_cm-1": 22, "speed_km_per_s": 2.8, "lifetime_ps": 10, "percent_of_heat": 3.3}, {"branch": 3, "at": "q = (0, 1/9, 1/3)", "equivalent_wavevectors": 6, "frequency_cm-1": 43, "speed_km_per_s": 4.2, "lifetime_ps": 5.4, "percent_of_heat": 3.1}, {"branch": 3, "at": "q = (0, 0, 1/3)", "equivalent_wavevectors": 2, "frequency_cm-1": 18, "speed_km_per_s": 3.6, "lifetime_ps": 29, "percent_of_heat": 2.6}, {"branch": 1, "at": "q = (1/9, 0, 1/3)", "equivalent_wavevectors": 6, "frequency_cm-1": 21, "speed_km_per_s": 2.0, "lifetime_ps": 18, "percent_of_heat": 2.5}, {"branch": 3, "at": "q = (1/9, 0, 1/3)", "equivalent_wavevectors": 6, "frequency_cm-1": 50, "speed_km_per_s": 4.8, "lifetime_ps": 2.8, "percent_of_heat": 2.1}], "heat_capacity_weighted_anharmonic_linewidth_percent_of_frequency": 5.1, "cubic_forces_at_classical_thermal_displacements_percent_of_harmonic": 22, "four_phonon_percent_of_heat_carrying_phonons_scattering": 17, "tunnelling_percent_of_conductivity": 26}, "ground_state": {"method": "r²SCAN+U", "program": "dft", "energy_above_hull_meV_per_atom": 21, "magnetic_order": "ferromagnetic", "kind_of_order_is_decided_in_this_method": false}, "notes_on_the_results": {"notes": ["The conductivity would be 18% higher without four-phonon scattering, and unchanged in the relaxation-time approximation.", "Our own correction for the longest sound waves, which phono3py's mesh samples poorly, gives 9% of the conductivity.", "The grains' walls are taken to scatter every phonon. The conductivity in grains includes 0.39 W/(m K) of tunnelling, which was calculated again with the walls' scattering added to the modes' widths. The values by axis within one grain include tunnelling.", "Tunnelling isn't calculated again for the mean values without four-phonon scattering and with one isotope of each element, but is held at 0.39 W/(m K).", "By the fitted force constants, the lowest optical mode at Γ is 87 cm⁻¹, moving the atoms mostly perpendicular to c, with 65% of its kinetic energy on Ba, 16% on O (16% on O2) and 10% on Se; and the lowest mode of the waves that double the cell, at q = (0, 1/2, 1), is 51 cm⁻¹, moving the atoms mostly along c, with 72% of its kinetic energy on Ba, 12% on Se and 11% on O. A mode can be low because its atoms are heavy, so these shares needn't show which atom is held most loosely.", "At 600 K its phonons are strongly damped. Heat then also shifts their frequencies, which is left out, and can change the value by a third or more.", "A separate calculation of its harmonic spectrum, by frozen waves, found no imaginary mode at its own wavevectors.", "The remaining notes are on the crystal's structure and ground state.", "The magnetic order is undecided, since the lowest states are too close to rank with confidence.", "The gap depends on the order: in r²SCAN+U and on the same k-points, another state, with opposed spins and no net moment, has a gap that is 0.06 eV wider."]}, "run_times": {"this_property": ["Drawing of randomly displaced supercells: 2 s on 4 vCPUs (AMD EPYC).", "r²SCAN+U single point, 118 runs (spin-polarised): from 8 s (36 atoms, 2×2×2 k-mesh) to 29 s (60 atoms, 12 k-points) on 16 vCPUs (AMD EPYC), summing to 32 min.", "r²SCAN+U single point, 4 runs (36 atoms, 6 k-points, spin-polarised): 20 to 28 s each on 4 vCPUs (Intel Xeon), summing to 1.7 min.", "PBEsol+U single point, 2 runs (12 atoms, spin-polarised): 7 s (64 k-points) and 18 s (256 k-points) on 4 vCPUs (AMD EPYC).", "PBEsol+U relaxation (12 atoms, 64 k-points, spin-polarised, 6 steps): 21 s on 4 vCPUs (AMD EPYC).", "PBEsol+U single point with band energies, 2 runs (12 atoms, 256 k-points, spin-polarised): 10 s (bands at 53 k-points) and 13 s (bands at 79 k-points) on 16 vCPUs (AMD EPYC).", "PBEsol+U single point with band energies (12 atoms, 256 k-points, bands at 7 k-points, spin-polarised): 20 s on 4 vCPUs (AMD EPYC).", "PBEsol+U DFPT permittivity and Born charges with their ground state (12 atoms, 64 k-points, further k-points of its own for the field's response, spin-polarised): 20 s on 16 vCPUs (AMD EPYC).", "phono3py and FourPhonon, phonon Boltzmann transport with three-phonon scattering and randomly sampled four-phonon processes, after a fit of force constants to given forces (12 atoms, 729 three-phonon q-points): 4.3 min on 16 vCPUs (AMD EPYC).", "Together these used 10 vCPU-hours."]}}